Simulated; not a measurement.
{"formula": "NdFeO3", "space_group": "Pnma", "property": "relaxed structure and ground state", "method": {"name": "BEEF-vdW", "program": "VASP 6.6.1", "in_general": "The crystal is relaxed with density functional theory in VASP, a plane-wave PAW code, using BEEF-vdW, a nonlocal van der Waals functional that was trained on molecules, solids and surfaces, with spin. DFT starts from a learned potential's guess (PET-MAD or PET-OMat) where that lies near the starting structure, and from the starting structure too where the guess goes far. A few collinear magnetic orders are tried wherever a moment survives, and the relaxation keeps the starting symmetry unless such an order lowers it. All this is at 0 K, for perfectly ordered crystals, without zero-point energy, spin–orbit coupling or a Hubbard U. VASP gives the energies, forces and stresses, and our own optimiser moves the atoms and the cell, with the stress corrected for the finite cutoff.", "caveats": ["Holding 4f in the core can leave false steps in formation energy against La and Lu, which keep it in the valence. We haven't measured them in BEEF-vdW. A frozen 4f shell overstates the lanthanides' contraction. In our r²SCAN tests against measured cells, insulators' volumes were typically 2% too large with Pr or Nd and 1 to 2% too small with Dy to Tm, against 0.5% too large with Y, La or Lu.", "Our PAW files hold the 4f electrons of Nd in the core, as those of a trivalent ion, so its 4f moments and levels are left out unless a method treats that shell by name."]}, "notes": ["Nd is calculated as trivalent, with its 4f electrons held in the core, so their moment and levels are left out.", "Holding 4f in the core can leave false steps in formation energy against La and Lu, which keep it in the valence. We haven't measured them in BEEF-vdW. A frozen 4f shell overstates the lanthanides' contraction. In our r²SCAN tests against measured cells, insulators' volumes were typically 2% too large with Pr or Nd and 1 to 2% too small with Dy to Tm, against 0.5% too large with Y, La or Lu."], "values": {"volume_Å3_per_atom": 12.29, "density_g_per_cm3": 6.7, "formation_energy_eV_per_atom": -2.414, "band_gap_eV": 0.87, "least_direct_gap_eV": 0.87, "magnetic_order_without_4f_moments": "antiferromagnetic", "net_spin_moment_without_4f_moments_μB_per_formula_unit": 0.0, "largest_atomic_spin_moment_without_4f_moments_μB": 3.64}, "structure": {"cell": {"a": 5.716, "b": 7.837, "c": 5.488}, "sites": [["Nd", "4c", 0.0581, 0.25, 0.4862], ["Fe", "4a", 0, 0, 0], ["O", "4c", 0.4728, 0.25, 0.592], ["O", "8d", 0.2022, 0.5484, 0.7036]], "relaxed_in": "BEEF-vdW", "starting_structure": "a measured one from the Crystallography Open Database", "before_relaxation": {"space_group": "Pnma", "cell": {"a": 5.589, "b": 7.762, "c": 5.449}, "sites": [["Nd", "4c", 0.0491, 0.25, 0.4891], ["Fe", "4a", 0, 0, 0], ["O", "4c", 0.476, 0.25, 0.5866], ["O", "8d", 0.2051, 0.5459, 0.7045]]}}, "measured": ["Measured at 293 K: a = 5.589 Å, b = 7.762 Å and c = 5.449 Å (Streltsov and Ishizawa, Acta Crystallographica B, 1999; COD 2003124). The relaxed volume is 4.0% larger. In the measured cell, the relaxed fractional coordinates put every atom within 0.06 Å of its measured place."], "notes_on_the_results": {"notes": ["Relaxed NdFeO₃: space group Pnma, 20 atoms in the primitive cell, 12.29 Å³ per atom, 6.70 g/cm³", "Neighbours: Nd has 8 O at 2.37 to 2.75 Å [1 more O at 3.21 Å]. Fe has 6 O (4 at 2.03 and 2 at 2.07 Å) [FeO₆ octahedron]. O1 has 2 Fe at 2.03 Å (150° apart) and 2 Nd at 2.37 and 2.44 Å. O2 has 2 Fe at 2.03 and 2.07 Å (150° apart) and 3 Nd (1 at 2.41, 1 at 2.60 and 1 at 2.75 Å). The shortest Nd–Fe distance is 3.20 Å, Nd–Nd 3.86 Å and Fe–Fe 3.92 Å.", "Formation energy: −2.414 eV per atom, from double hcp Nd (space group P6_3/mmc), ferromagnetic bcc Fe (space group Im-3m) and O₂ molecules.", "Magnetism: antiferromagnetic, with no net moment. Spins are opposed in all of the Fe–Fe pairs at 3.92 Å and in all at 3.96 Å. The spins form alternating (110) layers, 2.3 Å apart. The pairs that O bridges at over 140° are Fe–O–Fe at 3.92 Å (150°) and 3.96 Å (150°), all opposed. The moments within atomic spheres, whose radii are about 0.4 of each atom's shortest bond and so grow with it, are Fe ±3.64 μB. Nd's 4f moment is left out, since its 4f electrons are held in the core.", "This is the lowest state found from 19 collinear starts. On the structure relaxed from parallel spins, rougher runs with fewer k-points give the states these energies in meV per Fe, by the share of Fe–Fe pairs that are opposed: this order (all at 3.86 Å, all at 3.98 Å and none at 5.44 Å), −173; half at 3.86 Å, all at 3.98 Å and none at 5.44 Å, −123; none at 3.86 Å, all at 3.98 Å and none at 5.44 Å, −96; all at 3.86 Å, half at 3.98 Å and none at 5.44 Å, −86; parallel, 0. With each relaxed and with the full k-points, this state lies 251 meV per Fe below parallel spins. The list leaves out further states, from −82 up. In the list, the states at −96 and 0 are metals.", "Band gap (BEEF-vdW): 0.87 eV, direct, at the zone-boundary point k = (0, 0.5, 0.5). Here k is in the reciprocal axes of the conventional cell."]}, "run_times": {"this_calculation": ["The learned potential PET-OMat, first guess at the structure, which DFT may not use (20 atoms): 13 s on 4 vCPUs (AMD EPYC).", "VASP, BEEF-vdW single point, 25 runs: from 85 s (20 atoms, 24 k-points, spin-polarised, light settings) to 19 min (40 atoms, 36 k-points, spin-polarised, light settings) on 32 vCPUs, summing to 3.2 h.", "The learned potential PET-OMat, finite-difference Hessian to precondition DFT's relaxation, 5 runs (20 atoms): 14 to 17 s each on 4 vCPUs (AMD EPYC), summing to 76 s.", "VASP, BEEF-vdW relaxation, 5 runs (20 atoms, spin-polarised): from 9.0 min (36 k-points, 5 steps) to 45 min (90 k-points, 12 steps) on 32 vCPUs (AMD EPYC), summing to 2.4 h.", "VASP, BEEF-vdW single point with band energies (20 atoms, 90 k-points, bands at 217 k-points, spin-polarised): 39 min on 32 vCPUs (AMD EPYC).", "Together these used 200 vCPU-hours."]}}